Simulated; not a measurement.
{"formula": "La2ZnCrO6", "space_group": "P-1", "property": "band gap", "method": {"name": "HSE06, without phonons or spin–orbit coupling", "program": "dft", "known_error": "In our tests on 44 magnetic insulators of 3d metals, HSE06 missed the measured gap, mostly an edge of absorption, by 0.7 eV on average, and was usually too wide."}, "notes": ["Whether the gap is direct is judged in the zone of the magnetic cell, which is twice as large as the crystal's primitive cell and folds its bands.", "Excitations within a partly filled d shell can absorb light far below this gap.", "The remaining notes are on the crystal's structure and ground state.", "r²SCAN+U can choose the wrong magnetic order, or give one to a crystal that really has none.", "With a U, an order of the d orbitals can distort a crystal far more than it really does."], "caution": "The crystal's structure or ground state is in some doubt; see the notes after the results.", "structure": {"cell": {"a": 5.457, "b": 5.508, "c": 5.512, "alpha": 60.28, "beta": 60.83, "gamma": 89.87}, "sites": [["La", "2i", 0.2424, 0.7419, 0.5067], ["Zn", "1a", 0, 0, 0], ["Cr", "1e", 0.5, 0.5, 0], ["O", "2i", 0.2102, 0.3031, 0.0087], ["O", "2i", 0.2218, 0.306, 0.4876], ["O", "2i", 0.3421, 0.817, 0.9246]], "relaxed_in": "r²SCAN+U (U = 1 eV on Cr)", "starting_structure": "a calculated one from the Alexandria database"}, "values": {"band_gap_eV": 2.51, "gap_type": "direct", "least_direct_gap_eV": 2.51, "sizes_of_the_largest_moments_within_atomic_spheres_μB": {"Cr": 1.67}}, "ground_state": {"method": "r²SCAN+U", "program": "dft", "energy_above_hull_meV_per_atom": 21, "band_gap_eV": 0.93, "magnetic_order": "antiferromagnetic", "kind_of_order_is_decided_in_this_method": false}, "notes_on_the_results": {"notes": ["The remaining notes are on the crystal's structure and ground state.", "The crystal's relaxation began in space group R-3 with 10 atoms in the primitive cell, and didn't keep that symmetry.", "The magnetic order is undecided, since the lowest states are too close to rank with confidence.", "The gap depends on the order: in r²SCAN+U and on the same k-points, another state, with a net moment of 2.0 μB per formula unit, has a gap that is 0.21 eV narrower."]}, "run_times": {"this_property": ["HSE06 single point with band energies (20 atoms, 32 k-points, bands at 2 k-points, spin-polarised): 62 s on 16 vCPUs (AMD EPYC)."]}}